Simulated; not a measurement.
{"formula": "MnAl12", "space_group": "Im-3", "property": "lattice thermal conductivity", "of": {"temperature_K": 300}, "method": {"name": "the phonons' Boltzmann equation with three-phonon, four-phonon and isotope scattering but none by electrons or spins, and wave-like tunnelling between branches, on forces from r²SCAN", "program": "The DFT code, phono3py 4.13 and FourPhonon 1.3, with our own scripts for the force constants", "known_error": "In our test on six metals, against the lattice's part in published calculations that have the electrons' scattering, three came within 15% and three were about 2 to 4 times too high, and four carbides and nitrides that we checked for their high values were 4 to 9 times too high."}, "notes": ["The conductivity is a mean over directions, for the perfect lattice as it is at 0 K, whether or not that survives to this temperature.", "The force constants were fitted to the forces in 30 randomly displaced supercells, without the long-range forces of Born charges, which need a gap.", "The forces are those of the antiferromagnetic state that was calculated, at 0 K. Heat that the spins carry is left out, and so is their scattering of phonons. That scattering would lower the lattice's part, above all where the spins are disordered.", "In r²SCAN the crystal has no gap, or one of under 0.1 eV. Heat that electrons carry, which is most of a good metal's, is left out, and so is their scattering of phonons. In our test, InAs, InSb and black phosphorus, whose calculated gaps are under 0.1 eV, came within 13% of their measured conductivities. Cu, TiC and θ-TaN came within 15% of the lattice's part in published calculations that have that scattering, but W was 4 times as high. Al was about 2 to 3.5 times as high as published even without it. TiN, HfN, TaC and NbC, which were checked for their high values, were 4 to 9 times as high as published lattice parts.", "The strongest bonds set the cubic forces' share, which says little of a loosely held atom.", "The carriers' medians are weighted by the heat that each mode carries, and that of the free path needn't be the product of the other two. These medians follow whichever modes still carry the heat, so more scattering can raise them.", "Branches are counted from the lowest at each wavevector.", "The phonons' mesh has 729 wavevectors, and a listed mode's share of the heat is that of all its equivalent wavevectors together. The modes nearest Γ also stand for the longer waves that the mesh misses, so their shares, and those of the lowest frequencies, depend on the mesh.", "Tunnelling between branches is in the conductivity, and is left out of the shares of the heat and of the medians. Tunnelling isn't calculated again for any figure in grains, with one isotope or without four-phonon scattering.", "The grains' walls are taken to scatter every phonon.", "The heat capacity and the diffusivity too are the vibrations' alone.", "The supercells' electrons are smeared by 0.2 eV, which weakens any anomaly that comes from the Fermi surface.", "Wavevectors q are in the reciprocal axes of the conventional cell.", "The remaining notes are on the crystal's structure and ground state.", "r²SCAN can give a metal moments that are too large, or that the real one lacks, and can choose the wrong order."], "values": {"conductivity_W_per_m_K": 5.6, "isotopically_pure_conductivity_W_per_m_K": 5.6, "conductivity_in_100_nm_grains_W_per_m_K": 4.6, "lattice_thermal_diffusivity_mm2_per_s": 2.4, "isochoric_heat_capacity_MJ_per_m3_K": 2.31, "heat_carriers": {"median_free_path_nm": 12, "median_speed_km_per_s": 3.5, "median_lifetime_ps": 3.6, "percent_of_heat_capacity_that_carries_half_the_heat": 1.9}, "frequency_below_which_heat_is_carried_cm-1": {"50%": 108, "90%": 262}, "percent_of_heat_by_frequency_cm-1": {"0 to 50": 11, "50 to 100": 35, "100 to 150": 18, "150 to 200": 9, "200 to 250": 13, "250 to 300": 10, "over 300": 2}, "percent_of_heat_by_branch": {"1": 16, "2": 20, "3": 27, "4": 2, "5": 1, "6": 1, "7 to 39": 32}, "modes_that_carry_the_most_heat": [{"branch": 3, "at": "q = (1/9, 1/9, 0)", "equivalent_wavevectors": 12, "frequency_cm-1": 51, "speed_km_per_s": 7.1, "lifetime_ps": 16, "percent_of_heat": 9.2}, {"branch": 2, "at": "q = (1/9, 1/9, 0)", "equivalent_wavevectors": 12, "frequency_cm-1": 32, "speed_km_per_s": 4.5, "lifetime_ps": 24, "percent_of_heat": 5.5}, {"branch": 3, "at": "q = (2/9, 1/9, 1/9)", "equivalent_wavevectors": 24, "frequency_cm-1": 87, "speed_km_per_s": 6.8, "lifetime_ps": 6.2, "percent_of_heat": 4.8}, {"branch": 1, "at": "q = (1/9, 1/9, 0)", "equivalent_wavevectors": 12, "frequency_cm-1": 30, "speed_km_per_s": 4.2, "lifetime_ps": 18, "percent_of_heat": 3.6}, {"branch": 2, "at": "q = (2/9, 1/9, 1/9)", "equivalent_wavevectors": 24, "frequency_cm-1": 53, "speed_km_per_s": 4.1, "lifetime_ps": 8.6, "percent_of_heat": 2.4}, {"branch": 1, "at": "q = (2/9, 1/9, 1/9)", "equivalent_wavevectors": 24, "frequency_cm-1": 52, "speed_km_per_s": 4.0, "lifetime_ps": 7.7, "percent_of_heat": 2.1}, {"branch": 3, "at": "q = (1/3, 1/9, 2/9)", "equivalent_wavevectors": 24, "frequency_cm-1": 128, "speed_km_per_s": 5.8, "lifetime_ps": 3.6, "percent_of_heat": 1.7}, {"branch": 3, "at": "q = (2/9, 2/9, 0)", "equivalent_wavevectors": 12, "frequency_cm-1": 99, "speed_km_per_s": 6.5, "lifetime_ps": 5.1, "percent_of_heat": 1.7}], "heat_capacity_weighted_anharmonic_linewidth_percent_of_frequency": 1.5, "cubic_forces_at_classical_thermal_displacements_percent_of_harmonic": 19, "four_phonon_percent_of_heat_carrying_phonons_scattering": 7, "tunnelling_percent_of_conductivity": 9}, "structure": {"cell": {"a": 7.457}, "sites": [["Mn", "2a", 0, 0, 0], ["Al", "24g", 0, 0.1868, 0.3042]], "relaxed_in": "r²SCAN", "starting_structure": "a calculated one from the Materials Project"}, "ground_state": {"method": "r²SCAN", "program": "dft", "energy_above_hull_meV_per_atom": 3, "magnetic_order": "antiferromagnetic"}, "notes_on_the_results": {"notes": ["The conductivity would be 8% higher without four-phonon scattering, and 1% higher in the relaxation-time approximation.", "Our own correction for the longest sound waves, which phono3py's mesh samples poorly, gives 9% of the conductivity.", "A separate calculation of its harmonic spectrum, by frozen waves, found no imaginary mode at its own wavevectors."]}, "run_times": {"this_property": ["Drawing of randomly displaced supercells: 2 s on 4 vCPUs (AMD EPYC).", "r²SCAN single point, 34 runs (spin-polarised): from 48 s (78 atoms, 18 k-points) to 3.2 min (130 atoms, 24 k-points) on 16 vCPUs (AMD EPYC), summing to 53 min.", "phono3py and FourPhonon, phonon Boltzmann transport with three-phonon scattering and randomly sampled four-phonon processes, after a fit of force constants to given forces (13 atoms, 729 three-phonon q-points): 2.3 min on 16 vCPUs (Intel Xeon).", "Together these used 15 vCPU-hours."]}}